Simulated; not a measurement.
{"title": "Selective deposition: binding and first reactions of Ru(EtCp)₂ [bis(ethylcyclopentadienyl)ruthenium] on θ-TaN(0001), with a full layer of NH in the places of the next N", "notation": "A star marks what is bound to the surface. EtCp is ethylcyclopentadienyl.", "series": [{"series": "Selective deposition: Ru(EtCp)₂ [bis(ethylcyclopentadienyl)ruthenium] on each surface", "what_changes": "the surface"}, {"series": "Selective deposition: each precursor on θ-TaN(0001), with a full layer of NH in the places of the next N", "what_changes": "the precursor"}], "method": {"slab": "The slab was cut from the bulk crystal, with 7 atomic layers, and Ta outermost on both sides. The lowest 3 are held at the bulk's places. For this record DFT relaxed all but the 36 held atoms of the slab's 108 (Ta₄₈N₄₈H₁₂), in a periodic cell of 10.15 by 10.15 Å at 120° (0.89 nm²) that is 32.5 Å high.", "dft": "Plane-wave PAW DFT, with a cutoff of 510 eV (around which the plane waves fade out), a 3×3 mesh of k-points shifted from Γ by 0.5 and 0.5 of a step, Gaussian smearing of 0.2 eV and a dipole correction. Each gas is one molecule in a box, at the same cutoff. Structures were converged on r²SCAN+rVV10's own forces, to 0.03 eV/Å unless a doubt says otherwise, by our optimiser, in which a learned potential only chooses the next point. Each energy is then a single point with a search for lower electronic states, magnetic ones included. The values in optB88-vdW, rev-vdW-DF2 and RPBE are such single points on r²SCAN+rVV10's structures, and not those methods' own minima or saddles. RPBE has no dispersion term, so can put a state that dispersion binds, as it does a large adsorbed molecule, far too high.", "search_for_poses": "Poses of the whole molecule were proposed by the learned potential PET-MAD-S 1.6.0 and another learned potential, from 240 starts and by brief heating. DFT relaxed 6 of the lowest. The bound state is the lowest that stayed whole, of those and of the reactions' own starts, and a lower one may exist.", "search_for_reactions": "The sorts of reaction were chosen by rule, from the molecule's groups and the face's sites. Each was searched with the potential PET-MAD (PET-MAD-S 1.6, learned from r²SCAN without spin), with D3(BJ) added, from many docked starts at a few sites of each kind and from the lowest poses, by climbing from half-made bonds and by driving them. DFT followed the likeliest paths of the likeliest sorts, going by their tops and by how firmly their products are held. A product is its own path's, and a lower one may lie at another site. A saddle has a negative curvature in DFT, and was followed down on both sides. No barrier was searched for between the gas, the bound state and a path's own start. A lower path, or another reaction altogether, may exist.", "warnings": "The optimiser's points go through the program's interface for dynamics, which can warn of a trajectory's energy whenever the search jumps to an unrelated structure. A real change of electronic state at a given structure shows against its single point, and is then listed as a doubt.", "states": "All of these are r²SCAN+rVV10's, unless a key names another method. An atom's number is its place in the cell, and a bonded neighbour is any atom within about 1.3 times the sum of the covalent radii, which at a saddle can be a mere contact. Energies count from the surface before the step, with any arriving gas far away. An imaginary wavenumber is from DFT's curvature along a direction that the optimiser's model gave, so its size is a lower limit. Atoms' moments are Hirshfeld's. Where a molecule has no bound empty level, its LUMO is a state of its box. The dipole is the whole cell's, and is positive where its positive end is on top. Lists of vibrations hold the other atoms still, and so can give a smaller imaginary one. Positions are those of the molecule and the atoms that hold it, with the vacuum along +z."}, "known_errors": ["This method's transition states missed our check against measurements: r²SCAN+rVV10 put 18 of 19, mostly of small molecules on silicon and metals, lower against the gas than experiments do, and was off by 0.38 eV on average (76% of their mean size, or 3.7 decades in a rate at 250 °C), and rev-vdW-DF2 by 0.30 eV (59%). A second check judged r²SCAN+rVV10's mean errors by pass marks that we fixed beforehand. Its measurements are mostly of small molecules, and its desorptions mostly of weakly bound ones, near 200 K. The 55 free-energy barriers to desorption from metals were 22% off, mostly too high, which passes, but is no better than guessing one value for all (rev-vdW-DF2 was 30% off, mostly too low, and misses). Without Au and Ag r²SCAN+rVV10's error is 32%, which would miss. The 31 on bare oxides and graphite were 18% off, which passes (rev-vdW-DF2 was 29% off, and misses). The 20 prefactors of desorption were 1.5 decades off, mostly too high, which only just passes, but is no better than guessing one value for all. The 16 free-energy barriers to a first reaction on metals were 26% off, mostly too low, which misses (rev-vdW-DF2 was 26% off, mostly too low, and misses). The 14 free-energy barriers to a layer's decomposition on metals were 51% off, mostly too high, which misses, and is no better than guessing one value for all (rev-vdW-DF2 was 50% off, and misses). The worst was four times too high, in a perfect layer that left its fragments no free site, and 3 more layers gave no value. The 10 chances that a precursor reacts at a collision were 4.2 decades off, too high in 8, which misses, and is no better than guessing one value for all (rev-vdW-DF2 was 4.0 decades off, too high in 8, and misses). About half of those references are our estimates from the dose that saturates a face, whereas the calculation is for its best site. The 12 chances that H₂ or CH₄ reacts at a collision with a metal were 1.6 decades off, too high in 12, which passes (rev-vdW-DF2 was 1.0 decades off, too high in 10, and passes). The 43 full layers' densities were 27% off, which misses. On metals the outcome was right for 42 of 43 molecules that react on heating, and 18 of 27 that leave whole, which misses. Another 5 of its slowest cases hadn't ended. No rate was checked for a precursor of Mo, Ru or Hf, on a native oxide, or for any precursor on a layer.", "In r²SCAN+rVV10, 39 bound states moved by 0.02 eV on average (1% of the binding), and by 0.2 eV at most. The tops of 34 fastest reactions moved by 0.11 eV (11% of the barrier): four were lower by 0.1 to 0.5 eV, and three were higher, the worst by 0.8 and 1.2 eV. Once a slower reaction's top fell by 0.5 eV, which made it the fastest. Both searches share their potentials and their rules for sites, so they can miss the same path.", "Outside the rates, energies are electronic ones, extrapolated to no smearing, with no zero-point, thermal or entropy terms and no spin–orbit coupling. They hold for this slab and coverage, and the slab's size wasn't varied for this case.", "The face is one ideal slab, without steps, defects or impurities other than any that its description names, and it carries one such molecule in each cell.", "These are calculated steps on ideal slabs, and no forecast of whether or where a film grows, even where the methods agree. A rule that we built on such steps called 22 of 50 published cases of selective deposition rightly (44%), where always saying “no selectivity” gets 25."], "doubts": ["Some of these results are doubtful; see the notes after them."], "binding": {"value": {"quantity": "adsorption energy, which is negative where it binds. With its sign turned it's the barrier to desorption, if none lies in the way of adsorption", "eV": {"r²SCAN+rVV10": -1.05, "optB88-vdW": -1.19, "rev-vdW-DF2": -0.89, "RPBE": 0.49}, "agreement": "The slab's 3 methods with dispersion agree on the sign, and span 0.30 eV, or 29% of r²SCAN+rVV10's value. RPBE, without dispersion, has the opposite sign to r²SCAN+rVV10."}, "relaxed_poses_above_the_lowest_in_r²SCAN+rVV10_eV": "0.00, 0.02, 0.07, 0.07, 0.08, 0.09. These are the relaxations' own energies, before any search for a lower magnetic state.", "held_by": "no bond or hydrogen bond, going by distances", "shortest_distances_Å": {"its H to the face's H": 1.92}, "states": {"the surface alone": {"bonded_neighbours_Å": {"H92": "N91 1.01", "H98": "N97 1.01"}, "bader_charges_e": {"H92": 0.35, "H98": 0.35}, "moments_muB": {"cell": 0.34, "H92": 0.0, "H98": 0.0}, "work_function_eV": 2.92, "cell's_moment_by_method_muB": {"r²SCAN+rVV10": 0.3, "rev-vdW-DF2": 0.0, "optB88-vdW": 0.0, "RPBE": 0.0}, "dipole_e_Å": 1.13}, "the free molecule": {"bonded_neighbours_Å": {"Ru109": "10 C at 2.18 to 2.19", "H123": "C114 1.08"}, "bader_charges_e": {"Ru109": 0.66, "H123": 0.03}, "homo_lumo_gap_eV": {"r²SCAN+rVV10": 4.27}}, "the bound molecule": {"bonded_neighbours_Å": {"H92": "N91 1.01", "H98": "N97 1.01", "Ru109": "10 C at 2.17 to 2.19", "H123": "C114 1.08"}, "bader_charges_e": {"H92": 0.36, "H98": 0.37, "Ru109": 0.66, "H123": 0.07, "sum over the atoms from the gas": -0.01}, "moments_muB": {"cell": 0.22, "H92": 0.0, "H98": 0.0, "Ru109": 0.0, "H123": 0.0}, "work_function_eV": 2.94, "dipole_e_Å": 1.13}}, "vibrations": {"method": "r²SCAN+rVV10, harmonic, with imaginary wavenumbers written as negative", "moving_atoms": "C14H18Ru", "zero_point_energy_less_the_reactants_eV": 0.01, "wavenumbers_per_cm": [3224, 3222, 3211, 3209, 3204, 3202, 3198, 3195, 3091, 3090, 3077, 3076, 3042, 3039, 3005, 3004, 3001, 2998, 1500, 1498, 1485, 1483, 1482, 1479, 1471, 1463, 1417, 1415, 1402, 1392, 1390, 1385, 1382, 1372, 1334, 1325, 1289, 1285, 1250, 1246, 1236, 1231, 1081, 1076, 1073, 1070, 1064, 1056, 1053, 1048, 1034, 1025, 978, 974, 916, 908, 904, 890, 879, 860, 853, 848, 828, 823, 809, 805, 789, 781, 687, 675, 610, 606, 603, 597, 490, 474, 459, 405, 381, 369, 339, 331, 270, 250, 239, 219, 195, 162, 126, 106, 99, 73, 69, 68, 58, 44, 28, 22, 15]}, "positions_Å": "N91 -9.32 4.39 15.87; H92 -9.40 4.34 16.87; N97 -6.76 5.88 15.87; H98 -6.71 5.97 16.88; Ru109 -7.96 6.87 20.14; C110 -8.50 5.07 21.24; C111 -9.01 4.97 19.90; C112 -10.43 4.76 19.50; C113 -10.79 3.27 19.40; C114 -7.87 4.99 19.02; C115 -6.69 5.12 19.81; C116 -7.08 5.17 21.18; H117 -9.10 5.07 22.13; H118 -11.09 5.25 20.22; H119 -10.60 5.25 18.53; H120 -10.19 2.78 18.63; H121 -11.84 3.13 19.15; H122 -10.61 2.76 20.35; H123 -7.91 4.92 17.94; H124 -5.68 5.17 19.43; H125 -6.41 5.26 22.03; C126 -8.25 8.65 18.91; C127 -9.32 8.56 19.85; C128 -10.78 8.52 19.52; C129 -11.36 9.93 19.32; C130 -8.73 8.63 21.16; C131 -7.32 8.76 21.02; C132 -7.02 8.76 19.62; H133 -8.37 8.64 17.83; H134 -10.92 7.92 18.62; H135 -11.32 8.01 20.33; H136 -10.84 10.44 18.50; H137 -11.25 10.54 20.21; H138 -12.42 9.88 19.06; H139 -9.28 8.60 22.09; H140 -6.60 8.83 21.82; H141 -6.03 8.85 19.18"}, "notes_on_the_binding": ["In optB88-vdW the atoms' moments differ much from r²SCAN+rVV10's in the surface alone and the bound molecule.", "In rev-vdW-DF2 the atoms' moments differ much from r²SCAN+rVV10's in the surface alone and the bound molecule.", "In RPBE the atoms' moments differ much from r²SCAN+rVV10's in the surface alone and the bound molecule."], "reactions": [{"sort": "exchange of its EtCp with the face's N–H", "equation": "N–H* + Ru(EtCp)₂ → N–Ru(EtCp)* + EtCpH", "reacting_bonds": {"where_the_path's_search_began": "at an NH bonded to three Ta, with that group's own hydrogen", "bonds_to_form": ["H96–C114", "Ru109–N95"], "bonds_to_break": ["N95–H96"], "bonds_free_to_break_or_stay": ["Ru109–C110", "Ru109–C111", "Ru109–C114", "Ru109–C115", "Ru109–C116"]}, "outcome": "Three saddles were found on the path. The product has a lower form, which a learned potential found and DFT relaxed, and the way to it wasn't calculated.", "doubts": ["Some of these results are doubtful; see the notes after them."], "values": [{"quantity": "barrier, from the bound molecule to the highest saddle", "eV": {"r²SCAN+rVV10": 3.48, "optB88-vdW": 3.29, "rev-vdW-DF2": 3.36, "RPBE": 4.1}, "agreement": "The slab's 3 methods with dispersion span 0.19 eV, or 5% of r²SCAN+rVV10's value."}, {"quantity": "energy of the highest saddle, from the reactants apart", "eV": {"r²SCAN+rVV10": 2.43, "optB88-vdW": 2.1, "rev-vdW-DF2": 2.48, "RPBE": 4.59}, "agreement": "The slab's 3 methods with dispersion agree on the sign, and span 0.38 eV, or 16% of r²SCAN+rVV10's value. RPBE, without dispersion, has the same sign as r²SCAN+rVV10."}, {"quantity": "reaction energy with all the products on the surface, from the reactants apart", "eV": {"r²SCAN+rVV10": 0.82, "optB88-vdW": 0.44, "rev-vdW-DF2": 0.89, "RPBE": 2.6}, "agreement": "The slab's 3 methods with dispersion agree on the sign, and span 0.45 eV, or 55% of r²SCAN+rVV10's value. RPBE, without dispersion, has the same sign as r²SCAN+rVV10."}, {"quantity": "reaction energy with the by-product in the gas, from the reactants apart", "eV": {"r²SCAN+rVV10": 1.55, "optB88-vdW": 1.32, "rev-vdW-DF2": 1.53, "RPBE": 2.04}, "agreement": "The slab's 3 methods with dispersion agree on the sign, and span 0.23 eV, or 15% of r²SCAN+rVV10's value. RPBE, without dispersion, has the same sign as r²SCAN+rVV10."}, {"quantity": "the same, with the product in its settled form", "eV": {"r²SCAN+rVV10": 1.06, "optB88-vdW": 0.97, "rev-vdW-DF2": 1.13, "RPBE": 1.95}, "agreement": "The slab's 3 methods with dispersion agree on the sign, and span 0.16 eV, or 15% of r²SCAN+rVV10's value. RPBE, without dispersion, has the same sign as r²SCAN+rVV10."}, {"quantity": "desorption energy of the by-product, which includes the surface's relaxation afterwards, with no barrier searched for", "eV": {"r²SCAN+rVV10": 0.73, "optB88-vdW": 0.89, "rev-vdW-DF2": 0.64, "RPBE": -0.56}, "agreement": "The slab's 3 methods with dispersion agree on the sign, and span 0.25 eV, or 34% of r²SCAN+rVV10's value. RPBE, without dispersion, has the opposite sign to r²SCAN+rVV10."}], "notes": ["Where two minima follow each other on the path, the saddle between them wasn't located. They can differ in conformation or in bonding.", "In optB88-vdW the atoms' moments differ much from r²SCAN+rVV10's in the surface before the step, the path's start, saddle 1, saddle 2 and saddle 3.", "In rev-vdW-DF2 the atoms' moments differ much from r²SCAN+rVV10's in the surface before the step, the path's start, saddle 1, saddle 2 and saddle 3.", "In RPBE the atoms' moments differ much from r²SCAN+rVV10's in the surface before the step, the path's start, saddle 1, saddle 2 and saddle 3."], "states": [{"state": "the path's start", "is": "a minimum", "energy_eV": -0.97, "lengths_Å": {"H96–C114": 2.72, "Ru109–N95": 4.28, "N95–H96": 1.01, "Ru109–C110": 2.18, "Ru109–C111": 2.2, "Ru109–C114": 2.18, "Ru109–C115": 2.17, "Ru109–C116": 2.17}, "bonded_neighbours_Å": {"N95": "H96 1.01, Ta78 2.09, Ta79 2.09, Ta82 2.09", "H96": "N95 1.01", "Ru109": "10 C at 2.17 to 2.20", "C110": "H117 1.08, C116 1.43, C111 1.43, Ru109 2.18", "C111": "C114 1.43, C110 1.43, C112 1.49, Ru109 2.20", "C114": "H123 1.08, C115 1.43, C111 1.43, Ru109 2.18", "C115": "H124 1.08, C114 1.43, C116 1.43, Ru109 2.17", "C116": "H125 1.08, C110 1.43, C115 1.43, Ru109 2.17"}, "bader_charges_e": {"N95": -1.44, "H96": 0.38, "Ru109": 0.66, "C110": -0.12, "C111": -0.1, "C114": -0.14, "C115": -0.12, "C116": -0.11, "sum over the atoms from the gas": -0.01}, "moments_muB": {"cell": 0.24, "N95": 0.01, "H96": 0.0, "Ru109": 0.0, "C110": 0.0, "C111": 0.0, "C114": 0.0, "C115": 0.0, "C116": 0.0}, "work_function_eV": 2.99, "dipole_e_Å": 1.1}, {"state": "saddle 1", "is": "a saddle", "energy_eV": 1.59, "lengths_Å": {"H96–C114": 3.05, "Ru109–N95": 3.33, "N95–H96": 1.03, "Ru109–C110": 3.31, "Ru109–C111": 3.11, "Ru109–C114": 2.35, "Ru109–C115": 2.19, "Ru109–C116": 2.8}, "angles_deg": {"N95–H96–C114": 127, "Ru109–C114–H96": 51, "H96–N95–Ru109": 22, "C110–Ru109–N95": 124, "C111–Ru109–N95": 105, "C114–Ru109–N95": 81, "C115–Ru109–N95": 89, "C116–Ru109–N95": 119}, "imaginary_wavenumber_per_cm": 57, "bonded_neighbours_Å": {"N95": "H96 1.03, Ta79 2.10, Ta78 2.10, Ta82 2.10", "H96": "N95 1.03", "Ru109": "C130 2.07, C131 2.08, C127 2.15, C132 2.16, C126 2.17, C115 2.19, C114 2.35", "C110": "H117 1.08, C111 1.39, C116 1.41", "C111": "C110 1.39, C114 1.43, C112 1.49", "C114": "H123 1.08, C111 1.43, C115 1.44, Ru109 2.35", "C115": "H124 1.09, C116 1.42, C114 1.44, Ru109 2.19", "C116": "H125 1.08, C110 1.41, C115 1.42"}, "bader_charges_e": {"N95": -1.42, "H96": 0.33, "Ru109": 0.61, "C110": -0.06, "C111": -0.03, "C114": -0.2, "C115": -0.23, "C116": -0.07}, "moments_muB": {"cell": 0.28, "N95": 0.01, "H96": 0.0, "Ru109": 0.0, "C110": 0.0, "C111": 0.0, "C114": 0.0, "C115": 0.0, "C116": 0.0}, "work_function_eV": 3.23, "dipole_e_Å": 0.98}, {"state": "intermediate 1", "is": "a minimum", "energy_eV": 1.55, "lengths_Å": {"H96–C114": 3.09, "Ru109–N95": 3.02, "N95–H96": 1.03, "Ru109–C110": 3.57, "Ru109–C111": 3.17, "Ru109–C114": 2.28, "Ru109–C115": 2.26, "Ru109–C116": 3.12}}, {"state": "intermediate 2", "is": "a minimum", "energy_eV": 1.55, "lengths_Å": {"H96–C114": 2.94, "Ru109–N95": 2.97, "N95–H96": 1.04, "Ru109–C110": 3.57, "Ru109–C111": 3.15, "Ru109–C114": 2.26, "Ru109–C115": 2.28, "Ru109–C116": 3.15}}, {"state": "saddle 2", "is": "a saddle", "energy_eV": 2.43, "lengths_Å": {"H96–C114": 2.7, "Ru109–N95": 2.29, "N95–H96": 1.66, "Ru109–C110": 3.65, "Ru109–C111": 3.09, "Ru109–C114": 2.2, "Ru109–C115": 2.44, "Ru109–C116": 3.33}, "angles_deg": {"N95–H96–C114": 92, "Ru109–C114–H96": 37, "H96–N95–Ru109": 45, "C110–Ru109–N95": 127, "C111–Ru109–N95": 114, "C114–Ru109–N95": 91, "C115–Ru109–N95": 99, "C116–Ru109–N95": 121}, "imaginary_wavenumber_per_cm": 828, "bonded_neighbours_Å": {"N95": "Ta78 2.09, Ta79 2.11, Ta82 2.15, Ru109 2.29", "H96": "Ru109 1.61", "Ru109": "H96 1.61, C130 2.18, C131 2.18, C132 2.20, C114 2.20, C127 2.23, C126 2.27, C115 2.44, N95 2.29", "C110": "H117 1.08, C111 1.39, C116 1.41", "C111": "C110 1.39, C114 1.45, C112 1.49", "C114": "H123 1.08, C115 1.45, C111 1.45, Ru109 2.20", "C115": "H124 1.08, C116 1.41, C114 1.45, Ru109 2.44", "C116": "H125 1.08, C115 1.41, C110 1.41"}, "bader_charges_e": {"N95": -1.37, "H96": 0.04, "Ru109": 0.74, "C110": -0.06, "C111": -0.04, "C114": -0.18, "C115": -0.17, "C116": -0.06}, "moments_muB": {"cell": 0.83, "N95": 0.02, "H96": 0.0, "Ru109": 0.01, "C110": 0.0, "C111": 0.0, "C114": 0.0, "C115": 0.0, "C116": 0.0}, "work_function_eV": 3.26, "dipole_e_Å": 0.97}, {"state": "intermediate 3", "is": "a minimum", "energy_eV": 1.72, "lengths_Å": {"H96–C114": 2.39, "Ru109–N95": 1.99, "N95–H96": 2.47, "Ru109–C110": 4.08, "Ru109–C111": 3.19, "Ru109–C114": 2.2, "Ru109–C115": 3.03, "Ru109–C116": 4.0}, "other_bonds_since_the_reactants": "H96–Ru109 formed"}, {"state": "saddle 3", "is": "a saddle", "energy_eV": 2.31, "lengths_Å": {"H96–C114": 1.53, "Ru109–N95": 2.05, "N95–H96": 2.62, "Ru109–C110": 4.0, "Ru109–C111": 3.36, "Ru109–C114": 2.34, "Ru109–C115": 2.73, "Ru109–C116": 3.71}, "angles_deg": {"N95–H96–C114": 103, "Ru109–C114–H96": 43, "H96–N95–Ru109": 38, "C110–Ru109–N95": 128, "C111–Ru109–N95": 117, "C114–Ru109–N95": 98, "C115–Ru109–N95": 106, "C116–Ru109–N95": 123}, "imaginary_wavenumber_per_cm": 769, "bonded_neighbours_Å": {"N95": "Ru109 2.05, Ta78 2.10, Ta82 2.10, Ta79 2.13", "H96": "Ru109 1.61", "Ru109": "H96 1.61, N95 2.05, C130 2.18, C127 2.18, C131 2.25, C126 2.27, C132 2.31, C114 2.34", "C110": "H117 1.08, C111 1.36, C116 1.44", "C111": "C110 1.36, C114 1.48, C112 1.49", "C114": "H123 1.09, C111 1.48, C115 1.48, Ru109 2.34", "C115": "H124 1.08, C116 1.37, C114 1.48", "C116": "H125 1.08, C115 1.37, C110 1.44"}, "bader_charges_e": {"N95": -1.44, "H96": -0.03, "Ru109": 0.79, "C110": -0.06, "C111": -0.04, "C114": -0.14, "C115": -0.1, "C116": -0.06}, "moments_muB": {"cell": 1.06, "N95": 0.05, "H96": 0.0, "Ru109": 0.03, "C110": 0.0, "C111": 0.0, "C114": 0.0, "C115": 0.0, "C116": 0.0}, "work_function_eV": 3.27, "dipole_e_Å": 0.97}, {"state": "the path's end", "is": "a minimum", "energy_eV": 0.82, "lengths_Å": {"H96–C114": 1.1, "Ru109–N95": 1.82, "N95–H96": 4.83, "Ru109–C110": 5.72, "Ru109–C111": 5.53, "Ru109–C114": 5.09, "Ru109–C115": 5.09, "Ru109–C116": 5.46}, "bonded_neighbours_Å": {"N95": "Ru109 1.82, Ta79 2.05, Ta78 2.06, Ta82 2.06", "H96": "C114 1.10", "Ru109": "N95 1.82, C126 2.15, C132 2.15, C131 2.16, C127 2.17, C130 2.17", "C110": "H117 1.08, C111 1.35, C116 1.46", "C111": "C110 1.35, C112 1.49, C114 1.50", "C114": "H123 1.10, H96 1.10, C115 1.49, C111 1.50", "C115": "H124 1.08, C116 1.35, C114 1.49", "C116": "H125 1.08, C115 1.35, C110 1.46"}, "bader_charges_e": {"N95": -1.45, "H96": 0.06, "Ru109": 0.77, "C110": -0.05, "C111": -0.04, "C114": -0.02, "C115": -0.06, "C116": -0.04}, "work_function_eV": 2.82, "dipole_e_Å": 1.19}, {"state": "the surface after the step", "is": "a minimum", "lengths_Å": {"Ru109–N95": 1.82}, "bonded_neighbours_Å": {"N95": "Ru109 1.82, Ta82 2.05, Ta78 2.06, Ta79 2.06", "Ru109": "N95 1.82, C126 2.15, C132 2.15, C131 2.16, C130 2.16, C127 2.16"}, "bader_charges_e": {"N95": -1.45, "Ru109": 0.78}, "work_function_eV": 2.75, "dipole_e_Å": 1.23}, {"state": "the leaving gas", "is": "a molecule of C₇H₁₀", "lengths_Å": {"H96–C114": 1.1}, "bonded_neighbours_Å": {"H96": "C114 1.10", "C110": "H117 1.08, C111 1.35, C116 1.46", "C111": "C110 1.35, C112 1.49, C114 1.50", "C114": "H96 1.10, H123 1.10, C115 1.50, C111 1.50", "C115": "H124 1.08, C116 1.35, C114 1.50", "C116": "H125 1.08, C115 1.35, C110 1.46"}, "bader_charges_e": {"H96": 0.02, "C110": -0.05, "C111": -0.04, "C114": 0.01, "C115": -0.05, "C116": -0.04}, "homo_lumo_gap_eV": {"r²SCAN+rVV10": 3.97}}, {"state": "the settled product", "bonded_neighbours_Å": {"N95": "Ta82 2.00, Ta78 2.09, Ta79 2.09, Ru109 2.04", "Ru109": "N95 2.04, N89 2.17, N91 2.20, C132 2.16, C131 2.17, C126 2.18, C130 2.18, C127 2.19"}, "bader_charges_e": {"N95": -1.39, "Ru109": 0.98}, "work_function_eV": 2.7, "dipole_e_Å": 1.25}], "vibrations_at_its_top": {"method": "r²SCAN+rVV10, harmonic, with imaginary wavenumbers written as negative", "moving_atoms": "C14H19NRu", "zero_point_energy_less_the_reactants_eV": -0.18, "wavenumbers_per_cm": [3243, 3226, 3213, 3212, 3202, 3186, 3185, 3165, 3092, 3086, 3082, 3073, 3054, 3041, 3010, 3000, 2997, 2987, 1969, 1518, 1502, 1494, 1488, 1484, 1478, 1470, 1461, 1433, 1428, 1399, 1395, 1393, 1384, 1379, 1365, 1339, 1323, 1294, 1286, 1249, 1246, 1234, 1224, 1091, 1082, 1077, 1075, 1071, 1065, 1056, 1052, 1043, 1029, 994, 974, 913, 908, 897, 878, 869, 843, 836, 831, 811, 807, 791, 778, 765, 744, 690, 645, 620, 604, 591, 577, 541, 528, 482, 440, 419, 405, 384, 371, 361, 308, 301, 259, 247, 244, 207, 179, 168, 142, 130, 112, 107, 102, 80, 74, 70, 61, 45, 40, 31, -831]}, "positions_Å": {"saddle 2": "Ta78 2.54 1.47 14.66; Ta79 2.55 4.39 14.70; Ta82 5.04 2.93 14.67; N95 3.33 2.90 15.97; H96 4.21 2.36 17.27; Ru109 2.99 2.79 18.23; C110 3.63 5.41 20.70; C111 4.60 4.91 19.83; C112 6.03 4.66 20.13; C113 6.96 5.69 19.47; C114 3.99 4.74 18.52; C115 2.62 5.17 18.66; C116 2.42 5.57 19.99; H117 3.78 5.61 21.75; H118 6.20 4.66 21.21; H119 6.32 3.66 19.77; H120 6.74 6.70 19.85; H121 6.81 5.71 18.39; H122 8.01 5.47 19.67; H123 4.56 4.84 17.61; H124 1.93 5.38 17.85; H125 1.49 5.93 20.41; C126 2.22 0.71 18.67; C127 3.51 0.88 19.25; C128 4.69 -0.03 19.07; C129 6.04 0.57 19.45; C130 3.43 1.95 20.19; C131 2.10 2.45 20.19; C132 1.36 1.70 19.21; H133 1.93 -0.04 17.94; H134 4.51 -0.92 19.69; H135 4.73 -0.40 18.04; H136 6.08 0.81 20.51; H137 6.22 1.50 18.90; H138 6.85 -0.13 19.23; H139 4.23 2.32 20.82; H140 1.73 3.26 20.79; H141 0.31 1.82 18.98", "the surface after the step": "Ta78 2.53 1.46 14.66; Ta79 2.53 4.40 14.66; Ta82 5.09 2.93 14.66; N95 3.39 2.93 15.81; Ru109 3.28 2.98 17.62; C126 2.94 1.81 19.38; C127 4.25 2.39 19.46; C128 5.54 1.64 19.58; C129 6.77 2.46 19.21; C130 4.07 3.82 19.45; C131 2.67 4.10 19.36; C132 1.97 2.85 19.32; H133 2.74 0.74 19.36; H134 5.64 1.29 20.62; H135 5.47 0.74 18.96; H136 6.92 3.29 19.90; H137 6.68 2.86 18.20; H138 7.67 1.83 19.24; H139 4.86 4.56 19.48; H140 2.22 5.08 19.30; H141 0.90 2.73 19.25"}, "notes_on_the_results": {"doubts": ["In saddle 2 the molecule comes within 2.8 Å of its periodic image, so the values are those of a crowded layer.", "The single point of saddle 1 has a force of 0.11 eV/Å, where the run that made its structure had 0.02. That run had no spin, and the single point has moments.", "The single point of intermediate 1 has a force of 0.15 eV/Å, where the run that made its structure had 0.03. That run had no spin, and the single point has moments.", "The single point of intermediate 2 has a force of 0.19 eV/Å, where the run that made its structure had 0.02. That run had no spin, and the single point has moments.", "The single point of saddle 2 has a force of 0.17 eV/Å, where the run that made its structure had 0.02. That run had no spin, and the single point has moments.", "The single point of intermediate 3 has a force of 0.20 eV/Å, where the run that made its structure had 0.03. That run had no spin, and the single point has moments.", "The single point of saddle 3 has a force of 0.30 eV/Å, where the run that made its structure had 0.02. That run had no spin, and the single point has moments.", "The program warned of the electronic state or energy of the path's end (unconfirmed nonmagnetic state).", "The program warned of the electronic state or energy of the settled product (unconfirmed nonmagnetic state)."]}}], "rates": {"about": "Rates are by transition-state theory, from each named method's energies on r²SCAN+rVV10's structures, with a value for each temperature. The spread is the range of the methods' logarithms. rev-vdW-DF2 and optB88-vdW are close kin, so their agreement shows little. Gases are ideal, with their translation, rigid rotation, symmetry number and spin. Calculated vibrations are r²SCAN+rVV10's harmonic ones, of the whole molecule and of the surface's light atoms that it engages. A small imaginary one counts as real, and any under 50 cm⁻¹ is raised to that. Every site is taken to cover 0.2 nm², to match the calculated one, to ignore its neighbours and to trap each molecule that strikes it while it's empty. Desorption follows from that by detailed balance. “At once” marks a constant over kT/h, about 10¹³ s⁻¹, where this theory fails and no spread is given. A reaction's rate is how fast an unreacted site is converted for good, if that were its only reaction. A product can fall back until its by-product leaves, or until a further step uses it up, which is assumed to take a second. Only the time that a site spends unreacted is counted, so a rate can exceed that step's. The rate includes the wait for a molecule, so it can't exceed the collisions, and methods that all reach that limit may still differ on the barrier. Tunnelling, other conformers and a weakly bound molecule's free gliding are left out, so the spread isn't the whole error. These are single steps on an ideal face, and not rates of growth.", "celsius": [150, 250, 350, 450], "gas_pressure_Pa": 10, "log10_collisions_with_a_site_per_second": [4.2, 4.1, 4.1, 4.1], "the_whole_molecule": {"vibrations": "calculated", "entropy_of_adsorption_J_per_mol_K_at_250_C_and_1_bar": -185, "desorption": {"log10_prefactor_per_second_at_250_C": 17.6, "arrhenius_activation_energy_eV_at_250_C": {"r²SCAN+rVV10": 0.95, "rev-vdW-DF2": 0.78, "optB88-vdW": 1.09}, "log10_rate_constant_per_second": {"r²SCAN+rVV10": [6.2, 8.4, 9.9, 10.9], "rev-vdW-DF2": [8.2, 10.0, 11.2, 12.1], "optB88-vdW": [4.5, 7.0, 8.7, 9.9], "spread": [3.7, 3.0, 2.5, 2.2]}}, "log10_share_of_sites_taken_if_it_did_not_react": {"r²SCAN+rVV10": [-2.0, -4.3, -5.8, -6.8], "rev-vdW-DF2": [-4.0, -5.9, -7.1, -8.0], "optB88-vdW": [-0.5, -2.9, -4.6, -5.8], "spread": [3.5, 3.0, 2.5, 2.2]}}, "reactions": [{"equation": "N–H* + Ru(EtCp)₂ → N–Ru(EtCp)* + EtCpH", "vibrations": "calculated", "over_its_transition_state_from_the_bound_molecule": {"log10_prefactor_per_second_at_250_C": 13.8, "arrhenius_activation_energy_eV_at_250_C": {"r²SCAN+rVV10": 3.35, "rev-vdW-DF2": 3.23, "optB88-vdW": 3.16}, "log10_rate_constant_per_second": {"r²SCAN+rVV10": [-26.1, -18.5, -13.3, -9.6], "rev-vdW-DF2": [-24.7, -17.3, -12.3, -8.7], "optB88-vdW": [-23.8, -16.6, -11.7, -8.2], "spread": [2.3, 1.9, 1.6, 1.4]}}, "log10_reverse_rate_constant_per_second": {"r²SCAN+rVV10": [-5.7, -2.3, 0.0, 1.7], "rev-vdW-DF2": [-5.4, -2.0, 0.2, 1.9], "optB88-vdW": [-6.3, -2.8, -0.4, 1.4], "spread": [0.9, 0.8, 0.6, 0.5]}, "desorption_of_its_by_product": {"log10_prefactor_per_second_at_250_C": 17.0, "arrhenius_activation_energy_eV_at_250_C": {"r²SCAN+rVV10": 0.63, "rev-vdW-DF2": 0.54, "optB88-vdW": 0.78}, "log10_rate_constant_per_second": {"r²SCAN+rVV10": [9.6, 11.0, 12.0, 12.6], "rev-vdW-DF2": [10.6, 11.9, 12.7, "at once"], "optB88-vdW": [7.7, 9.5, 10.7, 11.5], "spread": [2.9, 2.4, 2.0, null]}}, "log10_chance_that_a_colliding_molecule_reacts_before_it_leaves": {"r²SCAN+rVV10": [-32.3, -26.9, -23.2, -20.4], "rev-vdW-DF2": [-32.9, -27.3, -23.5, -20.7], "optB88-vdW": [-28.3, -23.7, -20.4, -18.1], "spread": [4.6, 3.6, 3.1, 2.6]}, "log10_rate_per_site_per_second": {"r²SCAN+rVV10": [-28.2, -22.8, -19.1, -16.4], "rev-vdW-DF2": [-28.7, -23.2, -19.4, -16.7], "optB88-vdW": [-24.3, -19.5, -16.3, -14.0], "spread": [4.4, 3.7, 3.1, 2.7]}}]}, "notes_on_the_results": {"doubts": ["θ-TaN has the structure of WC, and isn't the usual hexagonal phase, ε. Barrier films are mostly cubic or amorphous. The full, ordered layer is an idealised ending.", "The bound molecule comes within 2.9 Å of its periodic image, so its energy includes that contact.", "The single point of the bound molecule has a force of 0.14 eV/Å, where the run that made its structure had 0.02. That run had no spin, and the single point has moments."]}, "run_times": ["placing of the adsorbate's starts, by geometry alone: 7 s on 4 vCPUs (AMD EPYC).", "relaxations with a learned potential, and not DFT, 2 runs (141 atoms): 2 to 51 s each on one shared H100.", "anneals by molecular dynamics, and relaxations with a learned potential, and not DFT, 2 runs (124 to 141 atoms): 50 to 59 s each on one shared H100.", "search for poses with the learned potential PET-MAD-S 1.6.0 and D3 (141 atoms): 1,825 s on 16 vCPUs (AMD EPYC).", "r²SCAN+rVV10 relaxation, with the learned potential PET-MAD choosing the steps, 11 runs (108 to 141 atoms): 193 to 1,767 s each on 16 vCPUs (AMD EPYC, Intel Xeon).", "r²SCAN+rVV10 single point, with a search for lower electronic states, 14 runs (108 to 141 atoms): 2,236 to 16,505 s each on 32 vCPUs (AMD EPYC, Intel Xeon).", "r²SCAN+rVV10 relaxation of a molecule in the DFT code, with the learned potential PET-MAD choosing the steps (33 atoms): 253 s on 16 vCPUs (AMD EPYC).", "r²SCAN+rVV10 single point of a molecule in the DFT code, with a search for lower electronic states (33 atoms): 33 s on 16 vCPUs (AMD EPYC).", "search for the step's paths with the learned potential PET-MAD and D3(BJ) (141 atoms): 11,671 s on 16 vCPUs (AMD EPYC).", "r²SCAN+rVV10 search for saddles and their ends in the DFT code, with the learned potential PET-MAD choosing the steps (141 atoms): 9,526 s on 32 vCPUs (Intel Xeon).", "r²SCAN+rVV10 search for saddles and their ends in the DFT code, with the learned potential PET-MAD choosing the steps (141 atoms): 11,797 s on 16 vCPUs (AMD EPYC).", "r²SCAN+rVV10 relaxation of a molecule in the DFT code, with the learned potential PET-MAD choosing the steps (17 atoms): 41 s on 8 vCPUs (Intel Xeon).", "r²SCAN+rVV10 single point of a molecule in the DFT code, with a search for lower electronic states (17 atoms): 61 s on 8 vCPUs (AMD EPYC).", "rev-vdW-DF2 single point, with a search for lower electronic states, 9 runs (108 to 141 atoms): 345 to 619 s each on 32 vCPUs (AMD EPYC, Intel Xeon).", "optB88-vdW single point, with a search for lower electronic states, 9 runs (108 to 141 atoms): 371 to 954 s each on 32 vCPUs (AMD EPYC, Intel Xeon).", "RPBE single point, with a search for lower electronic states, 9 runs (108 to 141 atoms): 316 to 1,131 s each on 32 vCPUs (AMD EPYC, Intel Xeon).", "rev-vdW-DF2 single point of a molecule in the DFT code, with a search for lower electronic states (33 atoms): 31 s on 16 vCPUs (Intel Xeon).", "optB88-vdW single point of a molecule in the DFT code, with a search for lower electronic states (33 atoms): 23 s on 16 vCPUs (AMD EPYC).", "RPBE single point of a molecule in the DFT code, with a search for lower electronic states (33 atoms): 12 s on 16 vCPUs (AMD EPYC).", "rev-vdW-DF2 single point of a molecule in the DFT code, with a search for lower electronic states (17 atoms): 68 s on 8 vCPUs (Intel Xeon).", "optB88-vdW single point of a molecule in the DFT code, with a search for lower electronic states (17 atoms): 70 s on 8 vCPUs (Intel Xeon).", "RPBE single point of a molecule in the DFT code, with a search for lower electronic states (17 atoms): 17 s on 8 vCPUs (Intel Xeon).", "r²SCAN+rVV10 force constants by finite differences in the DFT code, 13 runs (33 to 141 atoms): 914 to 16,745 s each on 16 vCPUs (AMD EPYC, Intel Xeon).", "r²SCAN+rVV10 force constants by finite differences in the DFT code (17 atoms): 584 s on 8 vCPUs (AMD EPYC)."]}